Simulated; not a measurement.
{"formula": "Mg4NiPd2", "space_group": "R-3m", "property": "electric field gradients and quadrupole couplings", "method": {"name": "r²SCAN", "program": "our DFT code", "known_error": "In our tests on 74 crystals, 83 quadrupole couplings of various elements lay typically 10% from the measured ones, and within 25% four times in five, though small ones can be far off."}, "notes": ["The gradients are for atoms at rest. Vzz is the tensor's principal value of largest size. A coupling is the size of eQVzz/h, for the isotope's tabulated quadrupole moment Q (Stone, IAEA, INDC(NDS)-0833, 2021). A site's number counts its element's sites in the structure's order.", "The gradient at Pd is what is left of large parts that cancel. In our repeats of gradients over 0.3 × 10²¹ V/m² that passed our other checks, our DFT code's and VASP's sizes differed by over a quarter at 3 of 36 sites of Pd and 12 of 55 of Pt."], "caution": "Some of these results are doubtful; see the notes after them.", "values": {"sites": {"Mg1": {"Vzz_1e21_V_per_m2": -1.1, "asymmetry": 0.0, "Vzz_axis": "along c (along its bonds to Ni and Pd)", "isotope": "25Mg", "quadrupole_coupling_size_MHz": 5.3, "highest_NQR_line_MHz": 1.59}, "Mg2": {"Vzz_1e21_V_per_m2": 1.18, "asymmetry": 0.0, "Vzz_axis": "along c (towards a neighbouring Pd)", "isotope": "25Mg", "quadrupole_coupling_size_MHz": 5.68, "highest_NQR_line_MHz": 1.7}, "Ni": {"Vzz_1e21_V_per_m2": null}, "Pd": {"Vzz_1e21_V_per_m2": 1.51, "asymmetry": 0.0, "isotope": "105Pd", "quadrupole_coupling_size_MHz": 24.1, "highest_NQR_line_MHz": 7.23}}}, "structure": {"cell": {"a": 4.425, "c": 21.197}, "sites": [["Mg", "6c", 0, 0, 0.1269], ["Mg", "6c", 0, 0, 0.3795], ["Ni", "3a", 0, 0, 0], ["Pd", "6c", 0, 0, 0.2559]], "relaxed_in": "r²SCAN", "starting_structure": "a calculated one from the Alexandria database"}, "ground_state": {"method": "r²SCAN", "program": "our DFT code", "energy_above_hull_meV_per_atom": 83, "magnetic_order": "none"}, "notes_on_the_results": {"notes": ["In 10²¹ V/m², Vzz comes out as +0.25 (asymmetry 0.00) at Ni. That isn't given as a value, since it changes much with the k-points.", "At Pd, a coarser mesh of k-points may change the gradient by up to a quarter, or by 0.04 × 10²¹ V/m² where it is small."]}, "run_times": {"this_property": ["Our DFT code, r²SCAN single point with electric field gradients (7 atoms, 4,000 k-points): 12 s on 16 vCPUs (AMD EPYC).", "Our DFT code, r²SCAN single point with electric field gradients (7 atoms, 1,728 k-points): 23 s on 4 vCPUs (AMD EPYC).", "Together these used 4.7 vCPU-minutes."]}}